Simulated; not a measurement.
{"formula": "Y2Cu7", "space_group": "R-3m", "property": "Bader charges", "method": {"name": "r²SCAN, with Bader's analysis of the density", "program": "our DFT code", "known_error": "In our tests on over 100 crystals, our DFT code's and VASP's mean charges of an element differed by 0.01 e in the median, and by about 0.3 e at most, in perchlorates, where our DFT code's match a calculation with all the electrons."}, "notes": ["Sites are numbered by element in the order of the structure's list, and are given only where an element's atoms differ by 0.05 e or more.", "A Bader charge is not an oxidation state: in a salt it's usually smaller, and in an alloy it also counts how the atoms share the space.", "Our own script averages the atoms' charges, and gives any maximum of the density on a bond between two like atoms of a non-metal or metalloid to those atoms.", "Electrons between the atoms, as in an electride, count as an atom's unless the density has a maximum there."], "structure": {"cell": {"a": 5.056, "c": 37.149}, "sites": [["Y", "6c", 0, 0, 0.3523], ["Y", "6c", 0, 0, 0.4494], ["Cu", "3a", 0, 0, 0], ["Cu", "6c", 0, 0, 0.112], ["Cu", "6c", 0, 0, 0.2216], ["Cu", "9d", 0.5, 0, 0.5], ["Cu", "18h", 0.1661, 0.8339, 0.7241]], "relaxed_in": "r²SCAN", "starting_structure": "a calculated one from the Alexandria database"}, "values": {"mean_charges_e": {"Y": 1.62, "Cu": -0.46}, "charges_of_unlike_sites_e": {"Y1": 1.52, "Y2": 1.73, "Cu1": -0.77, "Cu2": -0.38, "Cu3": -0.36, "Cu4": -0.37, "Cu5": -0.52}, "mean_basin_volumes_Å3": {"Y": 15.4, "Cu": 15.2}}, "ground_state": {"method": "r²SCAN", "program": "our DFT code", "energy_above_hull_meV_per_atom": 24, "magnetic_order": "none"}, "run_times": {"this_property": ["Our DFT code, r²SCAN single point with Bader charges (18 atoms, 432 k-points): 23 s on 16 vCPUs (AMD EPYC)."]}}